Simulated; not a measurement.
{"formula": "MnGaF5·2H2O", "space_group": "Imma", "property": "band gap", "method": {"name": "HSE06, without phonons or spin–orbit coupling", "program": "dft", "known_error": "We have no test on such salts of divalent manganese, and in our tests on ten ionic halides without moments, to which it gave 4 to 6 eV, HSE06 was 1.1 to 2.6 eV narrower than the measured band gap."}, "notes": ["Excitations within a partly filled d shell can absorb light far below this gap.", "Coordinates of k are in the reciprocal axes of the conventional cell.", "The remaining notes are on the crystal's structure and ground state.", "r²SCAN+U can choose the wrong magnetic order, or give one to a crystal that really has none."], "values": {"band_gap_eV": 5.01, "gap_type": "indirect, but nearly direct", "valence_top_at": "zone-boundary point k = (0.5, 0.5, 0)", "conduction_bottom_at": "Γ", "least_direct_gap_eV": 5.02, "least_direct_gap_at": "Γ", "sizes_of_the_largest_moments_within_atomic_spheres_μB": {"Mn": 4.3}}, "structure": {"cell": {"a": 7.515, "b": 10.771, "c": 6.6}, "sites": [["Mn", "4a", 0, 0, 0], ["Ga", "4c", 0.25, 0.25, 0.25], ["O", "8h", 0, 0.072, 0.6971], ["H", "16j", 0.1031, 0.0928, 0.6149], ["F", "4e", 0, 0.25, 0.3152], ["F", "16j", 0.2145, 0.1263, 0.0535]], "relaxed_in": "r²SCAN+U (U = 1.7 eV on Mn)", "starting_structure": "a calculated one from the Materials Project"}, "ground_state": {"method": "r²SCAN+U", "program": "dft", "energy_above_hull_meV_per_atom": 0, "band_gap_eV": 3.86, "magnetic_order": "antiferromagnetic"}, "run_times": {"this_property": ["HSE06 single point with band energies (26 atoms, 3×3×3 k-mesh, bands at 5 k-points, spin-polarised): 52 s on 16 vCPUs (AMD EPYC)."]}}